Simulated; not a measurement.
{"formula": "Co2FeAl", "space_group": "Fm-3m", "property": "shifts of the vibrations at Γ with pressure", "method": {"name": "harmonic modes at Γ, from force constants by displacements in r²SCAN, in cells with 2% less and more volume, with the shape and atoms relaxed, in the same magnetic order", "program": "The DFT code, with our own scripts for the modes and their slopes", "known_error": "In our only test on a metal, Sb, the slope was nearly twice the measured one, while in 14 insulators without moments, half of 62 measured slopes, all under 10 cm⁻¹ per GPa, were met within 0.4."}, "notes": ["A Grüneisen parameter is −d ln ν/d ln V, and a slope is that times the frequency over the bulk modulus, both at zero pressure and 0 K.", "In our tests, two codes' Grüneisen parameters differed by up to 0.15 for lines above 170 cm⁻¹, and mostly by up to 0.4 for those from 90 to 150, and none under 90 was compared.", "The k-points can move a metal's low modes far: in our tests a denser mesh raised one by half in one metal, and made a large imaginary one real in another.", "The remaining notes are on the crystal's structure and ground state.", "r²SCAN can give a metal moments that are too large, or that the real one lacks, and can choose the wrong order."], "caution": "Some of these results are doubtful; see the notes after them.", "values": {"highest_mode_slope_cm-1_per_GPa": 2.8, "highest_mode_gruneisen_parameter": 1.58, "least_gruneisen_parameter_of_modes_from_50_cm-1": 1.58, "modes": [{"frequency_cm-1": 255, "symmetry": "T1u", "allowed_in": "infrared", "gruneisen_parameter": 2.0, "slope_cm-1_per_GPa": 2.5, "kinetic_energy_and_motion": "Fe 72%, Co 25%"}, {"frequency_cm-1": 260, "symmetry": "T2g", "allowed_in": "Raman", "gruneisen_parameter": 1.96, "slope_cm-1_per_GPa": 2.5, "kinetic_energy_and_motion": "Co 100%"}, {"frequency_cm-1": 362, "symmetry": "T1u", "allowed_in": "infrared", "gruneisen_parameter": 1.58, "slope_cm-1_per_GPa": 2.8, "kinetic_energy_and_motion": "Al 83%, Co 16%"}], "bulk_modulus_GPa": 203}, "structure": {"cell": {"a": 5.659}, "sites": [["Co", "8c", 0.25, 0.25, 0.25], ["Fe", "4a", 0, 0, 0], ["Al", "4b", 0.5, 0.5, 0.5]], "relaxed_in": "r²SCAN", "starting_structure": "a calculated one from the Materials Project"}, "ground_state": {"method": "r²SCAN", "program": "dft", "energy_above_hull_meV_per_atom": 0, "magnetic_order": "ferromagnetic"}, "notes_on_the_results": {"notes": ["If it's really a metal, free electrons largely hide the infrared lines.", "A separate calculation of its harmonic spectrum, by frozen waves, found no imaginary mode at its own wavevectors."]}, "run_times": {"this_property": ["r²SCAN relaxation in a fixed cell, 3 runs (4 atoms, 17×17×17 k-mesh, spin-polarised, 1 step): 11 to 15 s each on 16 vCPUs (Intel Xeon), summing to 41 s.", "r²SCAN finite-difference Γ-point phonons with their ground state, 3 runs (4 atoms, 16×16×16 k-mesh, spin-polarised): 42 to 88 s each on 16 vCPUs (AMD EPYC), summing to 3.0 min.", "Together these used 58 vCPU-minutes."]}}